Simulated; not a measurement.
{"formula": "Ba3Cu2Ag4", "space_group": "C2/m", "property": "surface energy and work function", "of": {"face": "(1 0 0)", "termination": "half a plane of Ba, with Ag at 0.67 Å beneath it as cut"}, "method": {"name": "r²SCAN on a slab", "program": "dft", "known_error": "In our r²SCAN tests, work functions were 0.2 eV too low on average and up to 0.7 (37 faces of 16 crystals), and five elements' mean surface energies within 21% of measurement; compounds' are untested."}, "notes": ["The surface stress is rough: in our test on one face of a metal, it went from 0.8 to 1.9 N/m with the mesh and the thickness.", "The cut leaves half of one plane on each side, and a face that ends in a whole plane can have very different values.", "The cut breaks 18.5 Ba–Ag (3.44 to 3.58 Å), 9.2 Ba–Cu (3.48 to 3.50 Å) and 2.3 Ag–Ag (2.86 Å) bonds per nm², for the two new faces together.", "The slab is bare and stoichiometric. A learned potential (PET-OMat) chose its cut and starting positions, from which r²SCAN relaxed it. A reconstruction may have been missed, and no other thickness was tried."], "structure": {"cell": {"a": 12.029, "b": 4.682, "c": 9.261, "beta": 103.94}, "sites": [["Ba", "2a", 0, 0, 0], ["Ba", "4i", 0.3328, 0, 0.3364], ["Cu", "4i", 0.3913, 0, 0.7207], ["Ag", "4i", 0.0576, 0, 0.3819], ["Ag", "4i", 0.282, 0, 0.9351]], "relaxed_in": "r²SCAN", "starting_structure": "a calculated one from the Alexandria database", "slab": {"atoms": 54, "thickness_A": 17.5, "surface_cell": {"a": 4.68, "b": 18.52, "gamma": 90.0}}}, "values": {"surface_energy_J_per_m2": 0.65, "work_function_eV": 2.67, "tensile_surface_stress_averaged_over_directions_N_per_m": 0.3, "outer_atoms_move_out_from_slab_middle_A": {"Ba": -0.07}}, "ground_state": {"method": "r²SCAN", "program": "dft", "energy_above_hull_meV_per_atom": 36, "magnetic_order": "none"}, "notes_on_the_results": {"notes": ["Another cut of this face gives 0.66 J/m², as the mean of its two sides."]}, "run_times": {"this_property": ["The learned potential PET-OMat, first guess at the structure, which DFT may not use (9 atoms): 7 s on 4 vCPUs (AMD EPYC).", "The learned potential PET-OMat, screening and relaxations of candidate slabs, 3 runs (at most 112 atoms): from 32 s (1 face) to 4.8 min (16 faces) on 16 vCPUs, summing to 6.0 min.", "r²SCAN relaxation in a fixed cell, 4 runs (cell with vacuum, 4 steps): from 47 s (18 atoms, 64 k-points) to 2.0 min (54 atoms, 16 k-points) on 16 vCPUs (Intel Xeon), summing to 5.7 min.", "r²SCAN single point, 8 runs: from 36 s (9 atoms, 864 k-points) to 1.9 min (54 atoms, 36 k-points, cell with vacuum) on 16 vCPUs (Intel Xeon), summing to 10 min.", "Together these used 5.9 vCPU-hours.", "These runs were for 4 cuts of its faces together."]}}